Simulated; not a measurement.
{"material": "amorphous Si₈₁Zr₁₉ oxynitride with 64% N", "family": "silicate glasses and oxynitrides", "design": {"base": "Si", "second": "Zr", "second_percent": 19, "third": null, "third_percent": 0, "fourth": null, "fourth_percent": 0, "nitrogen": 64}, "nominal_atomic_percent": {"N": 38.55, "O": 21.69, "Si": 32.2, "Zr": 7.55}, "method": "One cell of this glass, which learned potentials quenched from the melt and DFT then relaxed. One cell's values scatter about the glass's. Springs kept the hot anions from pairing. So fast a quench leaves more disorder than a real glass has, and the composition may really crystallise or unmix. VASP then calculated the cells in r²SCAN+rVV10 at one k-point, without spin. A cell counts as relaxed if no force is over 0.15 eV/Å. A learned potential proposes how the ions follow a strain or a field, and directions in which it slides are pinned. That can leave one cell's modulus a fifth too high. The moduli are Voigt's averages, an upper bound. Neighbours are counted within 1.32 times the cation's usual distance to its three nearest anions, and their means are over the cations. The mean bond length averages each kind of bond's median. The formation energy is from the elements' crystals and molecules, whose runs had their own cutoff and k-meshes, with no correction. The electrons' responses are plain r²SCAN's. The spectrum is of independent electrons on a finer mesh, with the empty bands raised by HSE06's shift. Tauc's line is fitted where α is 30,000 to 200,000 per cm, and no gap is given where it ends well below the cells' lowest transitions. The index is at 633 nm, from ε∞ in a finite field, with that spectrum's dispersion.", "check_against_measurements": {"summary": "Against measurements on dense films and bulk glasses of oxides and oxynitrides, this method's mean error, and its root-mean-square error in a change, were: density 1% low and 5% (45 cases); Young's modulus 18% low and 21% (29 cases); index 1% high and 3% (34 cases); dielectric constant κ 3% low and 37% (76 cases); Tauc gap 13% low and 23% (31 cases, and 1 with no value). Over amorphous materials of all sorts, they were 1% high and 2% for 50 bond lengths, and 1% high and 13% for 53 coordination numbers. No formation energy or thermal conductivity was compared.", "properties": {"density": {"bar": "met", "least_change_taken_as_resolved": "12%"}, "Young's modulus": {"bar": "missed, with an error in a change of 21% (23% among films), against a bar of 11% and 64% for predicting no change", "least_change_taken_as_resolved": "26%"}, "refractive index": {"bar": "missed, with an error in a change of 4.1% among films, against a bar of 3.5% and 19% for predicting no change", "least_change_taken_as_resolved": "7%"}, "dielectric constant κ": {"bar": "missed, with an error in a change of 37% (45% among films), against a bar of 15% and 90% for predicting no change", "least_change_taken_as_resolved": "45%"}, "Tauc gap": {"bar": "missed, with an error in a change of 23%, against a bar of 9% and 39% for predicting no change", "least_change_taken_as_resolved": "26%"}, "mean bond length": {"bar": "missed, with an error in a change of 2.7% among films, against a bar of 2% and 22% for predicting no change", "least_change_taken_as_resolved": "4%"}, "mean coordination number": {"bar": "missed, with an error in a change of 13% (15% among films), against a bar of 10% and 69% for predicting no change", "least_change_taken_as_resolved": "17%"}}}, "atoms_in_the_cell": {"N": 38, "O": 21, "Si": 32, "Zr": 7}, "density_g_per_cm3": 3.364, "youngs_modulus_gpa": 156.406, "mean_coordination": 4.256, "mean_bond_length_angstrom": 1.814, "formation_energy_ev_per_atom": -1.779, "static_dielectric_constant": 11.077, "refractive_index": 2.01, "tauc_gap_ev": 3.472, "bulk_modulus_gpa": 119.464, "shear_modulus_gpa": 61.011, "electronic_dielectric_constant": 3.89, "hse06_gap_between_levels_at_gamma_ev": 3.714, "failures": [], "structure_from_the_learned_potential": {"cubic_cell_side_angstrom": 10.603, "positions_angstrom": {"N": [[9.698, 4.416, 7.714], [10.14, 8.734, 5.698], [7.595, 6.781, 1.401], [0.82, 8.893, 9.378], [1.913, 2.422, 5.623], [5.605, 2.57, 5.004], [6.808, 4.068, 0.857], [7.193, 8.1, 4.667], [8.574, 9.306, 2.613], [1.823, 3.381, 8.147], [10.174, 2.242, 1.441], [9.39, 4.705, 2.472], [1.759, 8.178, 4.375], [2.342, 8.726, 6.914], [5.345, 0.073, 6.453], [5.382, 8.618, 0.242], [9.965, 7.213, 3.197], [4.03, 0.556, 4.161], [0.868, 6.376, 6.709], [1.525, 3.977, 0.638], [3.847, 10.56, 1.516], [8.801, 6.358, 5.887], [9.53, 7.192, 8.439], [4.777, 2.453, 7.769], [2.259, 2.1, 2.708], [7.591, 1.783, 7.669], [5.603, 8.675, 2.872], [4.063, 4.447, 9.796], [7.642, 8.631, 7.055], [6.598, 5.13, 4.083], [10.056, 1.893, 7.022], [1.802, 0.502, 7.539], [7.719, 2.666, 3.073], [10.067, 7.842, 0.573], [3.29, 7.717, 1.821], [3.811, 4.532, 6.721], [3.206, 9.872, 9.586], [7.882, 3.853, 5.758]], "O": [[1.136, 6.063, 9.729], [9.56, 10.437, 0.323], [10.339, 2.469, 3.99], [7.674, 8.473, 9.797], [9.186, 4.966, 10.469], [1.577, 6.029, 2.473], [5.019, 8.402, 8.254], [6.794, 0.22, 4.066], [1.122, 0.279, 4.337], [5.156, 2.184, 2.099], [6.205, 6.144, 9.897], [6.17, 6.217, 6.494], [3.733, 6.367, 4.126], [1.315, 9.857, 1.259], [9.531, 1.944, 9.536], [0.695, 4.874, 4.433], [9.211, 10.095, 8.428], [4.664, 5.482, 1.408], [1.922, 1.427, 0.113], [5.787, 0.208, 9.129], [7.557, 1.47, 0.76]], "Si": [[7.075, 9.296, 3.474], [5.519, 0.777, 4.919], [0.105, 7.335, 9.642], [9.397, 3.02, 2.8], [0.132, 9.367, 0.264], [1.137, 7.903, 5.997], [4.476, 8.934, 1.662], [4.879, 9.468, 9.442], [2.583, 7.193, 3.261], [8.966, 7.771, 1.935], [3.585, 3.684, 8.356], [3.851, 1.247, 2.638], [1.264, 1.913, 4.144], [8.527, 8.595, 8.444], [5.47, 4.899, 0.065], [6.954, 3.479, 4.374], [8.543, 8.035, 5.711], [5.932, 1.103, 7.77], [1.355, 2.445, 1.278], [0.044, 5.681, 3.192], [2.0, 9.61, 8.353], [8.781, 3.133, 6.975], [9.06, 1.042, 8.128], [6.686, 7.523, 0.022], [8.223, 5.121, 1.161], [4.743, 3.235, 6.279], [1.203, 2.013, 7.17], [9.835, 6.029, 7.183], [2.592, 10.563, 0.412], [9.138, 1.35, 0.435], [7.351, 5.533, 5.607], [6.701, 2.537, 1.674]], "Zr": [[0.092, 4.0, 9.633], [1.817, 4.637, 6.103], [5.785, 8.212, 6.472], [5.475, 6.564, 3.098], [2.695, 10.457, 5.699], [2.657, 5.621, 0.586], [10.52, 9.198, 3.776]]}}, "structure_relaxed_by_dft": {"cubic_cell_side_angstrom": 10.589, "positions_angstrom": {"N": [[9.717, 4.409, 7.681], [10.126, 8.741, 5.678], [7.572, 6.768, 1.402], [0.824, 8.869, 9.367], [1.913, 2.408, 5.626], [5.601, 2.578, 5.01], [6.793, 4.057, 0.854], [7.192, 8.082, 4.652], [8.567, 9.297, 2.612], [1.824, 3.37, 8.149], [10.157, 2.222, 1.448], [9.375, 4.688, 2.459], [1.751, 8.164, 4.354], [2.35, 8.733, 6.892], [5.283, 0.097, 6.461], [5.379, 8.61, 0.248], [9.938, 7.195, 3.192], [4.031, 0.564, 4.151], [0.869, 6.384, 6.694], [1.497, 3.982, 0.632], [3.843, 10.555, 1.512], [8.792, 6.354, 5.877], [9.51, 7.177, 8.425], [4.805, 2.485, 7.777], [2.254, 2.109, 2.706], [7.583, 1.771, 7.641], [5.587, 8.672, 2.885], [4.043, 4.443, 9.797], [7.619, 8.621, 7.043], [6.601, 5.121, 4.07], [10.051, 1.886, 7.021], [1.811, 0.503, 7.558], [7.706, 2.649, 3.065], [10.05, 7.821, 0.573], [3.275, 7.713, 1.808], [3.795, 4.544, 6.728], [3.205, 9.849, 9.584], [7.888, 3.842, 5.74]], "O": [[1.125, 6.038, 9.699], [9.546, 10.409, 0.327], [10.319, 2.455, 3.995], [7.659, 8.466, 9.784], [9.158, 4.954, 10.436], [1.574, 6.015, 2.457], [5.007, 8.397, 8.235], [6.795, 0.218, 4.102], [1.15, 0.271, 4.335], [5.146, 2.19, 2.09], [6.195, 6.135, 9.87], [6.163, 6.189, 6.481], [3.742, 6.357, 4.101], [1.307, 9.841, 1.267], [9.514, 1.932, 9.528], [0.695, 4.859, 4.423], [9.207, 10.074, 8.413], [4.673, 5.49, 1.407], [1.905, 1.422, 0.112], [5.781, 0.214, 9.126], [7.541, 1.459, 0.751]], "Si": [[7.067, 9.293, 3.476], [5.506, 0.79, 4.926], [0.096, 7.314, 9.63], [9.38, 3.007, 2.801], [0.131, 9.342, 0.264], [1.14, 7.91, 5.978], [4.465, 8.929, 1.665], [4.877, 9.46, 9.438], [2.578, 7.182, 3.247], [8.951, 7.755, 1.933], [3.578, 3.674, 8.352], [3.844, 1.254, 2.635], [1.264, 1.912, 4.145], [8.506, 8.58, 8.428], [5.459, 4.892, 0.062], [6.946, 3.467, 4.365], [8.534, 8.03, 5.708], [5.921, 1.112, 7.768], [1.348, 2.449, 1.278], [0.039, 5.669, 3.18], [2.005, 9.591, 8.349], [8.787, 3.126, 6.956], [9.047, 1.034, 8.112], [6.672, 7.511, 0.022], [8.207, 5.106, 1.152], [4.784, 3.286, 6.292], [1.211, 2.008, 7.176], [9.828, 6.028, 7.167], [2.583, 10.549, 0.417], [9.126, 1.334, 0.439], [7.358, 5.522, 5.588], [6.692, 2.53, 1.666]], "Zr": [[0.092, 3.981, 9.62], [1.803, 4.641, 6.108], [5.76, 8.171, 6.46], [5.494, 6.555, 3.084], [2.723, 10.48, 5.718], [2.644, 5.63, 0.577], [10.502, 9.203, 3.752]]}}, "run_times": ["melt and quench on the learned potential PET-MAD-S 1.6 (with VASP's single points, to correct its pressure), 6 runs (98 to 103 atoms): 3,324 to 7,397 s each on 4 vCPUs (AMD EPYC, Intel Xeon).", "r²SCAN+rVV10 relaxation in VASP, 6 runs (98 to 103 atoms): 235 to 443 s each on 16 vCPUs (AMD EPYC, Intel Xeon).", "r²SCAN response to a field in VASP, 4 runs (98 to 103 atoms): 933 to 1,593 s each on 16 vCPUs (AMD EPYC).", "r²SCAN+rVV10 force constants in VASP, 4 runs (98 to 103 atoms): 366 to 586 s each on 16 vCPUs (AMD EPYC, Intel Xeon).", "r²SCAN+rVV10 elastic constants in VASP, 6 runs (98 to 103 atoms): 565 to 1,514 s each on 16 vCPUs (AMD EPYC, Intel Xeon).", "HSE06 levels in VASP, 4 runs (98 to 103 atoms): 94 to 191 s each on 16 vCPUs (Intel Xeon).", "r²SCAN optical spectrum in VASP, 4 runs (98 to 103 atoms): 366 to 801 s each on 16 vCPUs (AMD EPYC, Intel Xeon)."]}